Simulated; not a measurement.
{"formula": "Ca2ZnOsO6", "space_group": "P2_1/c", "property": "band gap", "method": {"name": "HSE06, without phonons or spin–orbit coupling", "program": "dft", "known_error": "In our one test on a magnet of a 4d or 5d metal HSE06's gap was about 2 eV wider than the measured one, and in 44 magnetic insulators of 3d metals it missed by 0.7 eV on average."}, "notes": ["The least direct gap is taken within one spin.", "HSE06's band edges were sought on its k-mesh, at points where the ground state's bands lie at or near their edges, and where its own levels pointed to a narrower gap. So a place that symmetry doesn't fix is usually taken from those bands, and is only rough.", "HSE06 with spin–orbit coupling isn't set up here for magnets.", "Spin–orbit coupling, which is left out, may change this gap.", "Coordinates of k are in the reciprocal axes of the conventional cell.", "The remaining notes are on the crystal's structure and ground state.", "Without a U, r²SCAN can turn an insulating oxide or halide with moments into a metal.", "The magnetic orders were compared without spin–orbit coupling, which is strong on Os, and can change which is lowest.", "r²SCAN can give a metal moments that are too large, or that the real one lacks, and can choose the wrong order."], "caution": "Some of these results are doubtful; see the notes after them.", "structure": {"cell": {"a": 5.389, "b": 5.583, "c": 9.325, "beta": 124.73}, "sites": [["Ca", "4e", 0.2315, 0.059, 0.747], ["Zn", "2a", 0, 0, 0], ["Os", "2d", 0.5, 0, 0.5], ["O", "4e", 0.16, 0.1933, 0.4514], ["O", "4e", 0.2652, 0.7158, 0.449], ["O", "4e", 0.3545, 0.0293, 0.2595]], "relaxed_in": "r²SCAN", "starting_structure": "a calculated one from the Alexandria database"}, "values": {"band_gap_eV": 0.9, "gap_type": "indirect", "valence_top_at": "near k = (0.5, 0.38, 0)", "conduction_bottom_at": "Γ", "least_direct_gap_eV": 1.07, "least_direct_gap_at": "zone-boundary point k = (0.5, 0, 0)", "band_gap_with_spin_orbit_eV": null}, "ground_state": {"method": "r²SCAN", "program": "dft", "energy_above_hull_meV_per_atom": 0, "band_gap_eV": 0.0, "band_gap_with_spin_orbit_eV": 0.0, "magnetic_order": "ferromagnetic"}, "notes_on_the_results": {"notes": ["Both edges belong to the majority spin.", "HSE06 can hold up moments and open a false gap in a compound of a 4d or 5d metal that is really a metal, as many ruthenates and molybdates are.", "The structure was relaxed as a metal's, since r²SCAN leaves it no gap.", "The remaining notes are on the crystal's structure and ground state.", "Spin–orbit coupling takes the ground state's density of states at the Fermi level from 0.30 to 0.17 per eV per atom."]}, "run_times": {"this_property": ["HSE06 single point with band energies, 2 runs (20 atoms, 64 k-points, bands at 9 k-points, spin-polarised): 2.9 to 4.2 min each on 16 vCPUs (Intel Xeon).", "PBEsol+U single point, 6 runs (20 atoms, 12 k-points, spin-polarised): 8 to 10 s each on 4 vCPUs (Intel Xeon), summing to 56 s.", "PBEsol+U search for the lowest filling of the orbitals (20 atoms, 12 k-points, spin-polarised, light settings): 74 s on 4 vCPUs (Intel Xeon).", "Together these used 2.0 vCPU-hours."]}}